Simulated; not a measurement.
{"formula": "Ca3NS", "space_group": "C2/c", "property": "electric field gradients and quadrupole couplings", "method": {"name": "r²SCAN", "program": "dft", "known_error": "In our tests on 74 crystals, none a known magnet or with a U, 83 quadrupole couplings lay typically 10% from the measured ones, but small ones can be far off, and in four salts with nearly degenerate d orbitals Fe's Mössbauer splittings were mostly 1.6 to 3 times too large."}, "notes": ["The gradients are for atoms at rest. Vzz is the tensor's principal value of largest size. A coupling is the size of eQVzz/h, for the isotope's tabulated quadrupole moment Q (Stone, IAEA, INDC(NDS)-0833, 2021). A site's number counts its element's sites in the structure's order.", "The gradients are those of the magnetic state, whose order, uneven filling of the orbitals or slight distortion can give a site a gradient or an asymmetry that the structure's symmetry forbids. Where it makes a site's atoms differ, the largest is given. An NQR line leaves out the hyperfine field of that order, which would split it.", "The remaining notes are on the crystal's structure and ground state.", "r²SCAN can choose the wrong magnetic order, or give one to a crystal that really has none."], "caution": "Some of these results are doubtful; see the notes after them.", "values": {"sites": {"Ca1": {"Vzz_1e21_V_per_m2": 2.93, "asymmetry": 0.19, "isotope": "43Ca", "quadrupole_coupling_size_MHz": 2.89, "highest_NQR_line_MHz": 0.616}, "Ca2": {"Vzz_1e21_V_per_m2": -3.86, "asymmetry": 0.65, "isotope": "43Ca", "quadrupole_coupling_size_MHz": 3.8, "highest_NQR_line_MHz": 0.779}, "Ca3": {"Vzz_1e21_V_per_m2": 6.05, "asymmetry": 0.82, "isotope": "43Ca", "quadrupole_coupling_size_MHz": 5.97, "highest_NQR_line_MHz": 1.19}, "N": {"Vzz_1e21_V_per_m2": 0.61, "asymmetry": 0.7, "Vzz_axis": "at 47° to its shortest bond (to Ca)", "isotope": "14N", "quadrupole_coupling_size_MHz": 0.301, "highest_NQR_line_MHz": 0.278}, "S1": {"Vzz_1e21_V_per_m2": -2.02, "asymmetry": 0.71, "isotope": "33S", "quadrupole_coupling_size_MHz": 3.4, "highest_NQR_line_MHz": 1.83}, "S2": {"Vzz_1e21_V_per_m2": 2.07, "asymmetry": 0.48, "isotope": "33S", "quadrupole_coupling_size_MHz": 3.47, "highest_NQR_line_MHz": 1.8}}}, "structure": {"cell": {"a": 12.832, "b": 11.169, "c": 6.576, "beta": 98.31}, "sites": [["Ca", "8f", 0.136, 0.0714, 0.137], ["Ca", "8f", 0.1422, 0.2465, 0.5954], ["Ca", "8f", 0.1477, 0.4382, 0.1748], ["N", "8f", 0.2496, 0.4182, 0.5094], ["S", "4e", 0, 0.2634, 0.25], ["S", "4e", 0, 0.9023, 0.25]], "relaxed_in": "r²SCAN", "starting_structure": "a calculated one from the Alexandria database"}, "ground_state": {"method": "r²SCAN", "program": "dft", "energy_above_hull_meV_per_atom": 81, "magnetic_order": "ferromagnetic", "kind_of_order_is_decided_in_this_method": false}, "notes_on_the_results": {"notes": ["By Löwdin's projections, N's p orbital along the axis of Vzz holds 1.44 electrons, and the two across it 1.46 each on average. These counts move charge from anions to cations, so they compare only between sites with like neighbours, and to about 0.03 electron. In our tests an imbalance of under 0.2 electron followed the gradient poorly.", "Where the asymmetry is near 1, Vzz's sign and axis say little.", "The remaining notes are on the crystal's structure and ground state.", "The magnetic order is undecided, since a rougher run with opposed spins, which are slight within the atomic spheres, ended near or below parallel spins and wasn't followed up.", "In r²SCAN, a gap as narrow as this crystal's is often half the real one, or less."]}, "run_times": {"this_property": ["r²SCAN single point with electric field gradients (20 atoms, 90 k-points, spin-polarised): 43 s on 16 vCPUs (AMD EPYC).", "r²SCAN single point (20 atoms, 90 k-points, spin-polarised): 69 s on 16 vCPUs (Intel Xeon).", "Together these used 30 vCPU-minutes."]}}